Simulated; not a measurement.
{"formula": "HoMgIn", "space_group": "P-62m", "property": "optical response and colour of a metal", "method": {"name": "r²SCAN", "program": "our DFT code", "known_error": "In our tests on 21 metals, its reflectance near 633 nm missed the measured one by 4 percentage points in the median, but by 19 to 28 in copper, TiN and AuAl₂, and in an earlier test by 38 in VN."}, "notes": ["The spectrum is that of independent particles, without local fields or spin–orbit coupling. The free electrons' damping isn't calculated, but taken as 0.1 eV. The transitions between bands are smeared by 0.1 eV, and their lifetimes, which would smooth peaks and dips, are left out.", "A reflectance is a flat surface's at normal incidence, and the colour is that of its mirror reflection in daylight. They and ε are means over polarisations. The film is free-standing and has that mean ε, and the sunlight is AM1.5G. The sphere is far smaller than the wavelength, and a value for a range is a mean over photon energy.", "The 4f electrons of Ho are held in the core, so every transition from or to them is missing.", "The lowest plasmon is taken as the first energy at which ε₁ rises through zero with an ε₂ under 2, or under 5 if that zero is sharp. The strongest peak of energy loss can lie far higher. Over 8 eV ε₁ often grazes zero, so the plasmon can be many eV wide, and another zero could have counted. Its energy hasn't been tested against measurement.", "The remaining notes are on the crystal's structure and ground state.", "Ho is calculated as trivalent, with its 4f electrons held in the core, so their moment and levels are left out. Its PAW file is pslibrary's, regenerated with an added f projector that was set by agreement with VASP."], "caution": "The crystal's structure or ground state is in some doubt; see the notes after the results.", "structure": {"cell": {"a": 7.469, "c": 4.644}, "sites": [["Ho", "3f", 0.4349, 0, 0], ["Mg", "3g", 0.7585, 0, 0.5], ["In", "1a", 0, 0, 0], ["In", "2d", "1/3", "2/3", 0.5]], "relaxed_in": "r²SCAN", "starting_structure": "a calculated one from the Materials Project"}, "values": {"unscreened_plasma_energy_of_free_electrons_eV": 1.86, "least_unscreened_plasma_energy_over_polarisations_eV": 1.52, "polarisation_of_plasmon_and_onset": "along c", "lowest_plasmon_eV": 12.3, "interband_onset_eV": null, "reflectance_percent": {"450 nm": 56, "550 nm": 60, "633 nm": 62, "650 nm": 62}, "permittivity_at_633_nm": {"ε1": -5.0, "ε2": 26}, "interband_ε2": {"0.5 eV": 22, "0.75 eV": 31, "1 eV": 41, "1.25 eV": 38, "1.5 eV": 41, "2 eV": 25, "3 eV": 13, "5 eV": 7.3}, "plasmonic_quality_−ε1/ε2_at_633_nm": 0.19, "colour_CIELAB": {"L*": 82, "a*": -2, "b*": 3, "C*": 4}, "sunlight_absorbed_by_an_opaque_piece_percent": 40, "daylight_through_a_10_nm_film_percent": 19, "width_of_hyperbolic_range_eV": 0.0, "absorption_of_a_small_sphere_in_water_um2_per_um3": {"400 to 700 nm": 15, "700 to 1350 nm": 3.3}, "mean_interband_ε2_from_800_to_2500_nm": 35}, "ground_state": {"method": "r²SCAN", "program": "our DFT code", "energy_above_hull_meV_per_atom": 0, "magnetic_order_without_4f_moments": "none"}, "notes_on_the_results": {"notes": ["The free electrons' plasma energy is 1.86 eV (1.5 across c and 2.4 along c). The plasmon is given for light polarised along c, where the crystal conducts best. That polarisation's ε₁ first rises through zero at 0.28 eV, but with an ε₂ of 40 that is too damped to count as a plasmon. The lowest zero that is sharp, or has little loss, is the plasmon at 12.30 eV.", "Up to 8 eV, the mean ε₂ of the transitions between bands has local peaks of 41 at 1.0 eV and 8.2 at 4.6 eV. For light polarised along c, the ε₂ of the transitions between bands is already over 1 at 0.3 eV, the lowest energy that is looked at, so no onset is given. A clear window, in which it stays under 1 just above the plasmon, is looked for only where the plasmon lies under 5 eV.", "Between 0.5 and 5 eV, a small sphere of it in water absorbs with its most prominent peak at 4.04 eV, where its cross-section for each volume is 68 μm² per μm³ and ε is −2.9 + 5.7i. The sphere's plasmon needs ε₁ near −3.5 and a small ε₂.", "From 1.52 eV to 1.72 eV, ε₁ is negative for one polarisation and positive for another. But to count as hyperbolic it has to be larger in size than ε₂ in both, and no such range is 0.05 eV wide. Within that stretch it comes nearest at 1.60 eV, where ε is −2.8 + 36i across c and 7.8 + 37i along c.", "The remaining notes are on the crystal's structure and ground state.", "Learned potentials relaxed some other structures of this formula and put them higher, and DFT didn't calculate them, so one may still be lower."]}, "run_times": {"this_property": ["Our DFT code, r²SCAN single point with independent-particle optics (9 atoms, 360 k-points, 78 empty bands): 44 min on 4 vCPUs (AMD EPYC)."]}}